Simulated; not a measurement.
{"formula": "LaRhPdGe2", "space_group": "P4/nmm", "property": "relaxed structure and formation energy", "method": {"name": "r²SCAN", "program": "dft", "known_error": "On alloys and other crystals with few anions or none in our tests, it missed measured formation enthalpies by 0.05 eV per atom and volumes by 1.5% on average. Its competing phases and elements may have used any of our builds. Put on one zero, their energies agreed within 0.13 meV per atom in nine of ten, but about one magnetic run in fifty ended in another state."}, "notes": ["A learned potential took the relaxation's first steps, and DFT finished it. No distortion of lower symmetry was looked for, except any that an order of spins or orbitals brings, so the crystal may be unstable against one.", "The hull is built from a list of measured and predicted phases of these elements, in the same method. Most of those were relaxed by a learned potential and then loosely by DFT, which in a few left the potential's cell as it was.", "In our tests the cohesive energies of 22 transition metals missed by 0.4 eV per atom on average, and a compound carries its elements' errors in proportion.", "The states at the Fermi level are averaged over about 0.1 eV.", "A label such as Ge1 counts that element's sites, in the structure's order.", "The formation energy is relative to double hcp La, fcc Rh, fcc Pd (ferromagnetic in r²SCAN, unlike the real metal; the moments lower that metal by about 10 meV per Pd atom) and diamond Ge.", "The relaxed crystal is itself among the listed phases, one from the Materials Project."], "structure": {"origin_choice": 2, "cell": {"a": 4.395, "c": 9.884}, "sites": [["La", "2c", 0.25, 0.25, 0.2562], ["Rh", "2c", 0.25, 0.25, 0.621], ["Pd", "2a", 0.75, 0.25, 0], ["Ge", "2b", 0.75, 0.25, 0.5], ["Ge", "2c", 0.25, 0.25, 0.8674]], "relaxed_in": "r²SCAN", "before_relaxation": {"source": "a calculated one from the Alexandria database", "space_group": "P4/nmm", "origin_choice": 2, "cell": {"a": 4.409, "c": 9.982}, "sites": [["La", "2c", 0.25, 0.25, 0.2576], ["Rh", "2c", 0.25, 0.25, 0.623], ["Pd", "2a", 0.75, 0.25, 0], ["Ge", "2b", 0.75, 0.25, 0.5], ["Ge", "2c", 0.25, 0.25, 0.8689]]}}, "values": {"formation_energy_eV_per_atom": -0.912, "energy_above_hull_meV_per_atom": 15, "cohesive_energy_eV_per_atom": 5.16, "band_gap_eV": 0.0, "states_at_fermi_level_per_eV_per_atom": 0.57, "unenhanced_sommerfeld_coefficient_mJ_per_K2_per_mol_of_atoms": 1.34, "density_g_per_cm3": 8.58, "volume_Å3_per_atom": 19.09, "magnetic_order": "none", "dimensions_of_bonding": 3, "is_polar": false, "nearest_neighbours_Å": {"Rh–Ge": 2.44, "Pd–Ge": 2.56, "La–Ge": 3.26}, "neighbours": {"La": "8 Ge (4 at 3.26 and 4 at 3.34 Å), 4 Rh at 3.34 Å and 4 Pd at 3.35 Å [1 more Ge at 3.84 Å]", "Rh": "5 Ge (1 at 2.44 and 4 at 2.50 Å) and 4 La at 3.34 Å", "Pd": "4 Ge at 2.56 Å, 4 Pd at 3.11 Å and 4 La at 3.35 Å", "Ge1": "4 Rh at 2.50 Å, 4 Ge at 3.11 Å and 4 La at 3.26 Å", "Ge2": "1 Rh at 2.44 Å, 4 Pd at 2.56 Å and 4 La at 3.34 Å [1 more La at 3.84 Å]"}, "shortest_distances_of_other_pairs_Å": {"Rh–Rh": 3.92}, "lowest_mixture_of_other_formulas": [{"formula": "LaPd2Ge2", "space_group": "I4/mmm", "share_of_atoms": 0.5, "formation_energy_eV_per_atom": -0.886, "structure_is_from": "the Materials Project"}, {"formula": "LaRh2Ge2", "space_group": "I4/mmm", "share_of_atoms": 0.5, "formation_energy_eV_per_atom": -0.967, "structure_is_from": "the Materials Project"}], "energy_above_that_mixture_meV_per_atom": 15}, "notes_on_the_results": {"notes": ["Another structure of this formula, one from the Materials Project in space group P4/nmm too but with its atoms arranged differently, lies 12 meV per atom below the crystal. That structure has a formation energy of −0.924 eV per atom and 19.0 Å³ per atom, and is listed with 10 atoms in its primitive cell. On its own mesh of k-points, that structure's gap is zero in r²SCAN.", "No lower state came from starting with parallel or opposed spins."]}, "run_times": {"relaxation_and_ground_state": ["The learned potential PET-MAD, first guess at the structure, which DFT may not use (10 atoms): 17 s on 4 vCPUs (AMD EPYC).", "r²SCAN single point, 8 runs (10 atoms): from 5 s (192 k-points, light settings) to 22 s (486 k-points) on 4 vCPUs (AMD EPYC), summing to 1.9 min.", "r²SCAN single point, 4 runs (20 atoms, spin-polarised, light settings): from 12 s (98 k-points) to 24 s (96 k-points) on 16 vCPUs (AMD EPYC), summing to 63 s.", "r²SCAN relaxation (10 atoms, 196 k-points, 5 steps): 13 s on 4 vCPUs (AMD EPYC).", "r²SCAN relaxation (10 atoms, 486 k-points, 4 steps): 13 s on 16 vCPUs (AMD EPYC).", "r²SCAN single point with band energies (10 atoms, 256 k-points, bands at 126 k-points): 11 s on 16 vCPUs (AMD EPYC).", "Together these used 33 vCPU-minutes."]}}